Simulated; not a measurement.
{"material": "Mg₀.₂₅Zn₀.₇₅O/ZnO on In₀.₃₁₂₅Ga₀.₆₈₇₅N(0001)", "family": "junctions of wurtzite nitrides and oxides", "design": {"substrate": "In0.3125Ga0.6875N", "face": "0001", "first": "Mg0.25Zn0.75O", "second": "ZnO"}, "junction": "Mg₀.₂₅Zn₀.₇₅O/ZnO on In₀.₃₁₂₅Ga₀.₆₈₇₅N(0001)", "substrate": "In0.3125Ga0.6875N", "face": "0001", "method": "VASP. Each layer is strained to the substrate's lattice and relaxed in r²SCAN+rVV10. Its band edges are HSE06's, plus the shift that spin–orbit coupling gives the valence edge in r²SCAN. A superlattice of the two, relaxed in r²SCAN, lines them up. An alloy's conduction edge is the centre of its lowest unfolded valley.", "check_against_measurements": {"summary": "Against ten measured wurtzite junctions, all with GaN or ZnO as one side, changes in the barrier for holes were worse than predicting none. That comes from ScAlN on GaN, which missed a second-hand value (Jin et al., 2020, as quoted by Lonergan et al., 2026) by 0.79 eV. Our DFT code gives the same barrier within 0.01, and the cause is unchecked. Scandium was left out of these rules after that was seen. The other nine missed by 0.07 on average, where their measured barriers average only 0.11 and none is over 0.25, so they miss the bar too. Of four barriers for electrons, two came out at about half the measured value, and one at over twice it. Larger barriers are unchecked, and the gaps weren't scored.", "properties": {"barrier for electrons": {"bar": "missed, with only four measured junctions against the six needed, which were 0.18 eV off on barriers that average 0.33", "least_change_taken_as_resolved": "0.35 eV"}, "barrier for holes": {"bar": "missed, with an error in a change of 0.25 eV, or 0.09 without one junction with scandium, where predicting no change has 0.17 and the bar is half of that", "least_change_taken_as_resolved": "0.35 eV"}}, "failed": {"barrier for holes, counting one junction with scandium, which was then left out of the family": "an error in a change of 0.25 eV, against a bar of 0.09 and 0.17 for predicting no change"}}, "limits": "The atoms are at rest and the interfaces abrupt. Each layer is taken as coherent and uniform, whether or not it could be grown so. This method's gaps are mostly too small, by up to about 0.3 eV in cubic III–V compounds, 0.5 in cubic II–VI ones and 0.9 in ZnO, so it can close a narrow gap that is really open. On this polar face the layers' polarisation gives them fields. The barriers are the steps at the interfaces, without those. An alloy's small cell can split its top valence bands without any strain, which lifts its valence edge. The small cell also mixes the valleys, so the conduction edge can lie 0.3 eV above the cell's lowest level, and is then uncertain by about 0.1. The line-up is the mean over two cuts of the alloy's cell, of which the first is shown.", "definition": "A barrier is the step in energy that a carrier meets in passing from the first layer into the second, as the mean of the superlattice's two interfaces. For electrons it is the second layer's conduction edge less the first's, and for holes the first layer's valence edge less the second's.", "barriers_eV": {"HSE06": {"electrons": -0.361, "holes": -0.2}, "HSE06 with spin–orbit coupling": {"electrons": -0.361, "holes": -0.203}}, "alignment_as_calculated": "of type I, with both carriers in the second layer, though its smaller barrier is near enough to zero for the method's error to change the type", "fields_along_0001_in_the_superlattices_layers_MV_per_cm": [0.8, -1.1], "first_layer": {"material": "Mg0.25Zn0.75O", "cell": "one special quasirandom structure of 32 atoms", "unstrained_a_by_Vegards_law_A": 3.23, "mean_strain_in_plane_percent": 2.01, "strain_along_growth_axis_percent": -2.69, "mean_tensile_stress_in_plane_GPa": 3.4, "mean_bond_lengths_A": {"Mg–O": 1.972, "Zn–O": 1.985}, "band_gap_eV": {"HSE06": 3.059, "HSE06 with spin–orbit coupling": 3.04}, "HSE06_valleys_above_conduction_edge_eV": {"Γ": [0.0], "U": [4.56, 4.6, 4.6], "M": [5.03, 5.06, 5.06], "K": [6.55]}, "r2SCAN_splitting_of_top_two_valence_bands_by_strain_and_the_cells_low_symmetry_eV": 0.041, "structure_before_relaxing": {"cell_A": [[6.59, 0.0, 0.0], [-3.295, 5.707, 0.0], [0.0, 0.0, 10.296]], "symbols": ["Mg", "O", "Zn", "O", "Zn", "O", "Zn", "O", "Zn", "O", "Mg", "O", "Zn", "O", "Zn", "O", "Zn", "O", "Zn", "O", "Mg", "O", "Zn", "O", "Zn", "O", "Zn", "O", "Mg", "O", "Zn", "O"], "positions_A": [[-0.0, 1.902, 1.287], [-0.0, 1.902, 3.218], [1.648, 0.951, 3.861], [1.648, 0.951, 0.644], [-0.0, 1.902, 6.435], [-0.0, 1.902, 8.366], [1.648, 0.951, 9.009], [1.648, 0.951, 5.792], [-1.648, 4.756, 1.287], [-1.648, 4.756, 3.218], [-0.0, 3.805, 3.861], [-0.0, 3.805, 0.644], [-1.648, 4.756, 6.435], [-1.648, 4.756, 8.366], [-0.0, 3.805, 9.009], [-0.0, 3.805, 5.792], [3.295, 1.902, 1.287], [3.295, 1.902, 3.218], [4.942, 0.951, 3.861], [4.942, 0.951, 0.644], [3.295, 1.902, 6.435], [3.295, 1.902, 8.366], [4.942, 0.951, 9.009], [4.942, 0.951, 5.792], [1.648, 4.756, 1.287], [1.648, 4.756, 3.218], [3.295, 3.805, 3.861], [3.295, 3.805, 0.644], [1.648, 4.756, 6.435], [1.648, 4.756, 8.366], [3.295, 3.805, 9.009], [3.295, 3.805, 5.792]]}, "structure_after_relaxing": {"cell_A": [[6.59, 0.0, 0.0], [-3.295, 5.707, 0.0], [0.0, 0.0, 10.14]], "symbols": ["Mg", "O", "Zn", "O", "Zn", "O", "Zn", "O", "Zn", "O", "Mg", "O", "Zn", "O", "Zn", "O", "Zn", "O", "Zn", "O", "Mg", "O", "Zn", "O", "Zn", "O", "Zn", "O", "Mg", "O", "Zn", "O"], "positions_A": [[0.001, 1.895, 1.203], [-0.003, 1.913, 3.177], [1.617, 0.948, 3.765], [1.647, 0.955, 0.677], [-0.008, 1.907, 6.305], [0.0, 1.906, 8.308], [1.664, 0.952, 8.827], [1.646, 0.955, 5.756], [-1.647, 4.764, 1.219], [-1.646, 4.756, 3.211], [-0.011, 3.797, 3.749], [0.004, 3.8, 0.698], [-1.649, 4.748, 6.288], [-1.644, 4.754, 8.285], [0.01, 3.82, 8.841], [0.008, 3.806, 5.725], [3.295, 1.891, 1.238], [3.291, 1.897, 3.236], [4.965, 0.955, 3.765], [4.944, 0.952, 0.68], [3.301, 1.905, 6.273], [3.298, 1.904, 8.252], [4.93, 0.944, 8.832], [4.941, 0.948, 5.756], [1.649, 4.764, 1.234], [1.638, 4.753, 3.233], [3.3, 3.815, 3.76], [3.293, 3.8, 0.682], [1.653, 4.756, 6.278], [1.651, 4.755, 8.257], [3.293, 3.8, 8.832], [3.291, 3.801, 5.752]]}}, "second_layer": {"material": "ZnO", "cell": "four atoms", "unstrained_a_by_Vegards_law_A": 3.228, "mean_strain_in_plane_percent": 2.08, "strain_along_growth_axis_percent": -2.32, "mean_tensile_stress_in_plane_GPa": 4.2, "mean_bond_lengths_A": {"Zn–O": 1.984}, "band_gap_eV": {"HSE06": 2.497, "HSE06 with spin–orbit coupling": 2.476}, "HSE06_valleys_above_conduction_edge_eV": {"Γ": [-0.0], "U": [4.85, 4.85, 4.85], "M": [5.23, 5.23, 5.23], "K": [7.26]}, "r2SCAN_splitting_of_top_two_valence_bands_eV": 0.04, "structure_before_relaxing": {"cell_A": [[3.295, 0.0, 0.0], [-1.648, 2.854, 0.0], [0.0, 0.0, 5.15]], "symbols": ["Zn", "O", "Zn", "O"], "positions_A": [[-0.0, 1.902, 1.288], [-0.0, 1.902, 3.219], [1.648, 0.951, 3.863], [1.648, 0.951, 0.644]]}, "structure_after_relaxing": {"cell_A": [[3.295, 0.0, 0.0], [-1.648, 2.854, 0.0], [0.0, 0.0, 5.093]], "symbols": ["Zn", "O", "Zn", "O"], "positions_A": [[0.0, 1.902, 1.233], [0.0, 1.902, 3.223], [1.647, 0.951, 3.78], [1.647, 0.951, 0.676]]}}, "superlattice_before_relaxing": {"cell_A": [[6.59, 0.0, 0.0], [-3.295, 5.707, 0.0], [0.0, 0.0, 30.488]], "symbols": ["Mg", "O", "Zn", "O", "Zn", "O", "Zn", "O", "Zn", "O", "Mg", "O", "Zn", "O", "Zn", "O", "Zn", "O", "Zn", "O", "Mg", "O", "Zn", "O", "Zn", "O", "Zn", "O", "Mg", "O", "Zn", "O", "Mg", "O", "Zn", "O", "Zn", "O", "Mg", "O", "Zn", "O", "Zn", "O", "Zn", "O", "Zn", "O", "Zn", "O", "Zn", "O", "Zn", "O", "Zn", "O", "Zn", "O", "Zn", "O", "Zn", "O", "Zn", "O", "Zn", "O", "Zn", "O", "Zn", "O", "Zn", "O", "Zn", "O", "Zn", "O", "Zn", "O", "Zn", "O", "Zn", "O", "Zn", "O", "Zn", "O", "Zn", "O", "Zn", "O", "Zn", "O", "Zn", "O", "Zn", "O"], "positions_A": [[0.001, 1.895, 1.203], [-0.003, 1.913, 3.177], [1.617, 0.948, 3.765], [1.647, 0.955, 0.677], [-0.008, 1.907, 6.305], [0.0, 1.906, 8.308], [1.664, 0.952, 8.827], [1.646, 0.955, 5.756], [-1.647, 4.764, 1.219], [-1.646, 4.756, 3.211], [-0.011, 3.797, 3.749], [0.004, 3.8, 0.698], [-1.649, 4.748, 6.288], [-1.644, 4.754, 8.285], [0.01, 3.82, 8.841], [0.008, 3.806, 5.725], [3.295, 1.891, 1.238], [3.291, 1.897, 3.236], [4.965, 0.955, 3.765], [4.944, 0.952, 0.68], [3.301, 1.905, 6.273], [3.298, 1.904, 8.252], [4.93, 0.944, 8.832], [4.941, 0.948, 5.756], [1.649, 4.764, 1.234], [1.638, 4.753, 3.233], [3.3, 3.815, 3.76], [3.293, 3.8, 0.682], [1.653, 4.756, 6.278], [1.651, 4.755, 8.257], [3.293, 3.8, 8.832], [3.291, 3.801, 5.752], [0.001, 1.895, 11.343], [-0.003, 1.913, 13.317], [1.617, 0.948, 13.904], [1.647, 0.955, 10.816], [-1.647, 4.764, 11.359], [-1.646, 4.756, 13.351], [-0.011, 3.797, 13.889], [0.004, 3.8, 10.838], [3.295, 1.891, 11.378], [3.291, 1.897, 13.376], [4.965, 0.955, 13.904], [4.944, 0.952, 10.82], [1.649, 4.764, 11.374], [1.638, 4.753, 13.372], [3.3, 3.815, 13.899], [3.293, 3.8, 10.822], [0.0, 1.902, 16.443], [0.0, 1.902, 18.432], [1.647, 0.951, 18.989], [1.647, 0.951, 15.886], [0.0, 1.902, 21.536], [0.0, 1.902, 23.525], [1.647, 0.951, 24.082], [1.647, 0.951, 20.979], [0.0, 1.902, 26.628], [0.0, 1.902, 28.618], [1.647, 0.951, 29.175], [1.647, 0.951, 26.072], [-1.647, 4.756, 16.443], [-1.647, 4.756, 18.432], [-0.0, 3.805, 18.989], [-0.0, 3.805, 15.886], [-1.647, 4.756, 21.536], [-1.647, 4.756, 23.525], [-0.0, 3.805, 24.082], [-0.0, 3.805, 20.979], [-1.647, 4.756, 26.628], [-1.647, 4.756, 28.618], [-0.0, 3.805, 29.175], [-0.0, 3.805, 26.072], [3.295, 1.902, 16.443], [3.295, 1.902, 18.432], [4.942, 0.951, 18.989], [4.942, 0.951, 15.886], [3.295, 1.902, 21.536], [3.295, 1.902, 23.525], [4.942, 0.951, 24.082], [4.942, 0.951, 20.979], [3.295, 1.902, 26.628], [3.295, 1.902, 28.618], [4.942, 0.951, 29.175], [4.942, 0.951, 26.072], [1.648, 4.756, 16.443], [1.648, 4.756, 18.432], [3.295, 3.805, 18.989], [3.295, 3.805, 15.886], [1.648, 4.756, 21.536], [1.648, 4.756, 23.525], [3.295, 3.805, 24.082], [3.295, 3.805, 20.979], [1.648, 4.756, 26.628], [1.648, 4.756, 28.618], [3.295, 3.805, 29.175], [3.295, 3.805, 26.072]]}, "superlattice_after_relaxing": {"cell_A": [[6.59, 0.0, 0.0], [-3.295, 5.707, 0.0], [0.0, 0.0, 30.488]], "symbols": ["Mg", "O", "Zn", "O", "Zn", "O", "Zn", "O", "Zn", "O", "Mg", "O", "Zn", "O", "Zn", "O", "Zn", "O", "Zn", "O", "Mg", "O", "Zn", "O", "Zn", "O", "Zn", "O", "Mg", "O", "Zn", "O", "Mg", "O", "Zn", "O", "Zn", "O", "Mg", "O", "Zn", "O", "Zn", "O", "Zn", "O", "Zn", "O", "Zn", "O", "Zn", "O", "Zn", "O", "Zn", "O", "Zn", "O", "Zn", "O", "Zn", "O", "Zn", "O", "Zn", "O", "Zn", "O", "Zn", "O", "Zn", "O", "Zn", "O", "Zn", "O", "Zn", "O", "Zn", "O", "Zn", "O", "Zn", "O", "Zn", "O", "Zn", "O", "Zn", "O", "Zn", "O", "Zn", "O", "Zn", "O"], "positions_A": [[-0.002, 1.888, 1.21], [-0.006, 1.915, 3.176], [1.616, 0.949, 3.765], [1.641, 0.952, 0.675], [-0.004, 1.908, 6.3], [0.002, 1.906, 8.298], [1.666, 0.951, 8.813], [1.654, 0.959, 5.752], [-1.646, 4.76, 1.223], [-1.644, 4.754, 3.212], [-0.013, 3.797, 3.754], [-0.001, 3.789, 0.694], [-1.646, 4.748, 6.278], [-1.642, 4.752, 8.272], [0.01, 3.817, 8.839], [0.016, 3.81, 5.721], [3.292, 1.89, 1.234], [3.289, 1.897, 3.23], [4.961, 0.954, 3.764], [4.945, 0.95, 0.678], [3.307, 1.909, 6.263], [3.3, 1.905, 8.235], [4.931, 0.945, 8.821], [4.943, 0.949, 5.752], [1.643, 4.759, 1.232], [1.631, 4.75, 3.229], [3.296, 3.815, 3.758], [3.292, 3.8, 0.681], [1.657, 4.76, 6.278], [1.65, 4.754, 8.248], [3.293, 3.8, 8.822], [3.289, 3.803, 5.747], [0.001, 1.889, 11.34], [-0.002, 1.92, 13.311], [1.628, 0.953, 13.889], [1.645, 0.954, 10.802], [-1.645, 4.763, 11.351], [-1.64, 4.754, 13.345], [-0.001, 3.805, 13.89], [0.002, 3.791, 10.831], [3.295, 1.892, 11.361], [3.294, 1.902, 13.35], [4.959, 0.954, 13.891], [4.947, 0.952, 10.807], [1.647, 4.762, 11.362], [1.638, 4.754, 13.352], [3.296, 3.814, 13.888], [3.294, 3.801, 10.807], [-0.0, 1.909, 16.45], [-0.0, 1.903, 18.442], [1.648, 0.951, 18.995], [1.643, 0.951, 15.884], [-0.0, 1.903, 21.545], [-0.0, 1.904, 23.538], [1.647, 0.953, 24.092], [1.648, 0.952, 20.99], [-0.0, 1.904, 26.644], [-0.001, 1.903, 28.643], [1.656, 0.948, 29.176], [1.645, 0.953, 26.085], [-1.644, 4.753, 16.442], [-1.647, 4.756, 18.437], [-0.0, 3.806, 18.997], [-0.002, 3.803, 15.864], [-1.648, 4.756, 21.546], [-1.647, 4.758, 23.539], [-0.0, 3.806, 24.092], [-0.0, 3.805, 20.991], [-1.648, 4.756, 26.635], [-1.648, 4.753, 28.626], [0.0, 3.812, 29.185], [-0.0, 3.804, 26.085], [3.294, 1.902, 16.434], [3.295, 1.902, 18.432], [4.941, 0.95, 18.994], [4.946, 0.952, 15.886], [3.295, 1.903, 21.546], [3.295, 1.903, 23.539], [4.943, 0.953, 24.092], [4.942, 0.952, 20.989], [3.295, 1.904, 26.631], [3.295, 1.904, 28.62], [4.933, 0.946, 29.178], [4.944, 0.953, 26.085], [1.642, 4.752, 16.439], [1.646, 4.755, 18.435], [3.294, 3.804, 18.992], [3.295, 3.806, 15.886], [1.648, 4.757, 21.546], [1.647, 4.758, 23.539], [3.295, 3.806, 24.091], [3.295, 3.805, 20.988], [1.647, 4.757, 26.634], [1.647, 4.754, 28.625], [3.294, 3.803, 29.18], [3.295, 3.807, 26.082]]}, "run_times": ["r²SCAN+rVV10 relaxation of a strained layer in VASP, 2 runs (4 to 32 atoms): 242 to 1,695 s each on 16 vCPUs (AMD EPYC, Intel Xeon).", "r²SCAN and HSE06 levels of a strained layer in VASP, 2 runs (4 to 32 atoms): 347 to 3,703 s each on 16 vCPUs (AMD EPYC).", "r²SCAN levels of a strained layer, without and with spin–orbit coupling, in VASP, 2 runs (4 to 32 atoms): 50 to 625 s each on 16 vCPUs (AMD EPYC, Intel Xeon).", "r²SCAN relaxation of the superlattice in VASP, 2 runs (96 atoms): 1,317 to 1,345 s each on 60 vCPUs (AMD EPYC)."]}